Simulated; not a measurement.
{"about": "The threshold displacement energy is the least kinetic energy that one atom of a crystal has to be given for a defect to be left behind. It decides which ions and electrons damage the crystal in plasma etching, ion implantation and electron microscopy, and it depends strongly on the direction of the kick.", "case": "Sb, bonded to 6 Te, in Sb2Te3 (tetradymite structure), kicked in one direction (random direction 6, along [−0.84 1 −0.16 −0.28], 14° from pointing at a bonded neighbour)", "series": ["Displacing Sb, bonded to 6 Te, in Sb2Te3 (tetradymite structure), as the kick's direction (indexed in hexagonal axes) changes", "Displacing an atom A, bonded to 6 X, in crystals A2X3 of the tetradymite structure, with the kick's direction fixed (random direction 6, along [−0.84 1 −0.16 −0.28], 14° from pointing at a bonded neighbour), as the crystal changes"], "method": "Born–Oppenheimer molecular dynamics in r²SCAN, in VASP (plane waves to 300 eV, the PAW files Sb, Te, one mean-value k-point, no spin, and Gaussian smearing of 0.1 eV), in a cell of 140 atoms at the lattice constants of r²SCAN+rVV10. One atom of the relaxed crystal is given the kick, and our own velocity Verlet integrator moves the atoms on VASP's forces. Friction on the half of the atoms that lie farthest from the kick stands in for the rest of the crystal. A trajectory ends once every atom is back on a site of its own element, though not necessarily its first one, or once the damage has stopped changing. What is left is then relaxed, and counts as damage if an atom is still out of place and the cell lies over 0.5 eV above the perfect one. The kick is raised in strides of 20%, or more while no atom gets far, and the first stride that leaves damage is halved. Where an atom first went over 1.8 bonds and came back, at under two thirds of the threshold, the kicks 9.5% on either side are tried too. This is the bulk crystal, in which the next layer stops an atom that would leave a monolayer.", "limits": "The nuclei are classical and start at rest, with no thermal or zero-point motion, which would blur the threshold. The electrons stay in their lowest state without spin, so excited states and doping play no part. The cell as a whole is neutral, though a vacancy and an interstitial in it can take opposite charges. Damage counts as lasting if it's still there at the end, however small the barrier to its healing, so much of it may not survive at room temperature. A stronger kick doesn't always leave more damage, and a narrow window of damage can be missed between the kicks that were tried, or below them.", "tests_of_the_method": "The cell's size, the friction and the rules for ending a trajectory were tested without DFT, on 180 thresholds in eight classical models of Si, diamond, SiC, GaN, CdTe, quartz and MgO, against longer runs in cells of about 4,000 atoms with no friction, and with the damage relaxed in both. Of the thresholds for any damage, 60% were the same and 86% within 20%, but 8% differed by over a factor of 1.5, and those for a vacancy and an interstitial did about as well. In the same models a search in steps of 9.5% found a lower window of damage in a tenth of the cases, a median 30% lower. The PAW files' errors at short range are from two free atoms' energy in r²SCAN, in VASP at 400 eV, less that with all electrons, in PySCF. Of 24 relaxed vacancy–interstitial pairs that were drawn at random (in Al2O3, AlN, GaAs, Ge, MgO, Si3N4, SiC, SiGe, SiO2), and run for 0.5 ps at about 250 K, 24 lasted. ", "lab_check": "In crystals of this sort these thresholds haven't been checked against measurements. In oxides, the same method's least thresholds for O came out 60% and 72% under two measured ones.", "crystal_in_r²SCAN": {"name": "Sb2Te3 (tetradymite structure)", "axes_in_which_directions_are_indexed_Å": {"a": [4.286, 0.0, 0.0], "b": [-2.143, 3.712, 0.0], "c": [0.0, 0.0, 31.085]}, "volume_per_atom_Å³": 32.96, "masses_Da": {"Sb": 121.76, "Te": 127.6}, "shortest_distance_between_the_supercell's_images_Å": 17.2, "the_struck_atom's_bonds_Å": {"Te": [3.0, 3.0, 3.01, 3.17, 3.17, 3.18]}, "note": "The cell, and so its axes and volume, are r²SCAN+rVV10's.", "the_struck_atom's_Bader_charge": 0.59, "mean_Bader_charges": {"Sb": 0.59, "Te": -0.39}}, "direction": {"name": "random direction 6, along [−0.84 1 −0.16 −0.28], 14° from pointing at a bonded neighbour", "unit_vector": [-0.491, 0.391, -0.778], "atoms_near_its_line": [{"element": "Te", "ahead_Å": 3.08, "aside_Å": 0.75}, {"element": "Sb", "ahead_Å": 3.64, "aside_Å": 2.91}, {"element": "Sb", "ahead_Å": 4.04, "aside_Å": 2.33}]}, "threshold_displacement_energy_in_r²SCAN": {"for_any_lasting_damage": {"eV": 10.4, "between_eV": [9.95, 10.9]}, "for_a_vacancy_and_an_interstitial": {"eV": 10.4, "between_eV": [9.95, 10.9]}, "about": "Each is the middle of the two kicks that it lies between. The second needs an empty site: one that is left over when as many sites as possible are each given an atom of their own, within 0.8 of their shortest bond, or 0.65 for an atom of another element that has a nearer site. The second is usually sought up to three times the first, or 153 eV. The first also counts switched bonds and swapped atoms, if they cost over 0.5 eV. Either counts damage among any of the crystal's elements, and not only the struck one."}, "kicks_tried_in_r²SCAN": [{"kick_eV": 6.91, "outcome": "no damage: the crystal healed", "farthest_move_of_the_struck_atom_Å": 1.32, "most_kinetic_energy_of_another_atom_eV": 3.6, "fs": 415, "steps": 65, "drift_in_energy_as_percent_of_the_kick": -0.2}, {"kick_eV": 9.95, "outcome": "no damage: the crystal healed", "farthest_move_of_the_struck_atom_Å": 1.54, "most_kinetic_energy_of_another_atom_eV": 5.6, "fs": 523, "steps": 86, "drift_in_energy_as_percent_of_the_kick": -0.4}, {"kick_eV": 10.9, "outcome": "damage (empty sites: 1 Sb; atoms between sites or sharing one: 1 Sb)", "farthest_move_of_the_struck_atom_Å": 1.61, "most_kinetic_energy_of_another_atom_eV": 6.2, "stored_energy_eV": 1.11, "fs": 976, "steps": 148, "drift_in_energy_as_percent_of_the_kick": -0.8}, {"kick_eV": 11.9, "outcome": "damage (empty sites: 1 Sb; atoms between sites or sharing one: 1 Sb)", "farthest_move_of_the_struck_atom_Å": 1.69, "most_kinetic_energy_of_another_atom_eV": 6.9, "stored_energy_eV": 1.1, "fs": 977, "steps": 150, "drift_in_energy_as_percent_of_the_kick": -0.7}], "course_of_the_weakest_damaging_kick_in_r²SCAN": {"kick_eV": 10.9, "columns": ["fs", "the struck atom's distance from its site, Å", "its kinetic energy, eV", "the cell's potential energy, eV"], "rows": [[7.9, 0.33, 10.69, 0.21], [10.64, 0.44, 10.49, 0.4], [16.19, 0.66, 9.8, 1.08], [25.08, 0.99, 7.29, 3.36], [36.42, 1.3, 2.61, 5.83], [53.99, 1.48, 0.99, 3.11], [80.01, 1.57, 0.63, 6.13], [119.51, 1.6, 0.12, 5.6], [174.31, 1.44, 0.18, 6.38], [255.75, 0.82, 0.82, 6.13], [383.25, 0.2, 0.02, 5.13], [578.25, 0.69, 0.12, 4.89], [863.25, 0.39, 0.05, 3.78]], "highest_potential_energy": {"eV": 6.88, "as_percent_of_the_kick": 63, "fs": 188.2, "the_struck_atom's_distance_from_its_site_Å": 1.36}, "most_kinetic_energy_of_another_atom": {"element": "Te", "eV": 6.21, "fs": 54.0}, "closest_approaches_Å": {"Sb–Sb": 3.31, "Sb–Te": 2.11, "Te–Te": 2.39}, "error_of_the_PAW_files_for_two_free_atoms_that_close_as_percent_of_the_kick": {"Sb–Te": 0.2, "Te–Te": -0.1}}, "what_it_leaves_in_r²SCAN": {"kick_eV": 10.9, "the_struck_atom_ends": "on its own site, 0.1 Å from its start", "empty_sites": [{"element": "Sb", "from_the_struck_atom's_site_Å": 6.33}], "atoms_out_of_place": 1, "those_atoms": [{"atom": "another Sb (number 136)", "moved_Å": 2.58, "nearest_site": "Sb", "from_that_site_Å": 2.58, "from_the_nearest_empty_site_or_its_periodic_image_Å": 2.58, "neighbours_Å": [["Te", 2.87], ["Te", 2.89], ["Te", 2.89], ["Te", 3.29], ["Te", 3.32], ["Te", 3.32]]}], "atoms_that_took_a_like_atom's_site": 0, "stored_energy_eV": 1.11, "stored_as_percent_of_the_kick": 10}, "energies_by_method": {"about": "Single points in VASP, without spin, on the r²SCAN structures from the kick of 10.9 eV, each less the perfect cell's energy in the same method. They show how far the methods agree on the energies behind the threshold, and aren't thresholds themselves.", "potential_energy_of_its_highest_frame": {"r²SCAN": {"eV": 6.88}, "PBEsol": {"eV": 6.45, "percent_over_r²SCAN": -6.2}, "RPBE": {"eV": 6.65, "percent_over_r²SCAN": -3.4}, "HSE06": {"eV": 6.71, "percent_over_r²SCAN": -2.5}, "with_other_settings": {"r²SCAN on four k-points": {"eV": 6.79, "percent_over_r²SCAN": -1.4}, "r²SCAN at 500 eV, with the PAW files Sb_d_GW, Te_GW": {"eV": 6.81, "percent_over_r²SCAN": -1.1}}, "the_methods_agree_on_its_sign": true}, "energy_stored_in_the_relaxed_damage": {"r²SCAN": {"eV": 1.11}, "PBEsol": {"eV": 0.99, "percent_over_r²SCAN": -10.6}, "RPBE": {"eV": 1.13, "percent_over_r²SCAN": 2.0}, "HSE06": {"eV": 0.97, "percent_over_r²SCAN": -12.2}, "with_other_settings": {"r²SCAN on four k-points": {"eV": 1.1, "percent_over_r²SCAN": -0.6}, "r²SCAN at 500 eV, with the PAW files Sb_d_GW, Te_GW": {"eV": 1.11, "percent_over_r²SCAN": 0.4}}, "the_methods_agree_on_its_sign": true}, "spin": "In r²SCAN, a start from parallel moments on the atoms around the damage finds no lower state with spin."}, "projectiles_from_r²SCAN's_threshold_for_any_damage": {"about": "The least energy with which each could hand a free atom of this element 10.4 eV, in one head-on collision. These aren't a real ion's thresholds: it loses energy on its way in and pushes on several atoms at once, but in a compound can hand on more by way of another element's atom.", "ions_eV": {"H": 319.0, "He": 84.4, "B": 34.7, "F": 22.3, "Ar": 14.0, "As": 11.0, "Xe": 10.4}, "electron_keV": 411.0}, "doubts": ["Some of these results are doubtful; see the notes after them."], "structures": {"about": "Lengths are in Å, positions are Cartesian, and atoms are counted from 0.", "primitive_cell": {"symbols": ["Sb", "Sb", "Te", "Te", "Te"], "cell": [[2.1429, 1.2372, 10.3616], [-2.1429, 1.2372, 10.3616], [0.0, -2.4744, 10.3616]], "positions": [[0.0, 0.0, 12.3389], [0.0, 0.0, 18.7458], [0.0, 0.0, 0.0], [0.0, 0.0, 6.6796], [0.0, 0.0, 24.4051]]}, "struck_atom_of_the_primitive_cell": 0, "supercell_in_primitive_vectors": [[-4, 1, 2], [0, 3, -4], [0, -4, 3]], "struck_atom_of_the_supercell": {"number": 0, "starts_at": [-2.148, -13.607, -8.38]}, "supercell_after_the_kick_of_10.9_eV": {"symbols": ["Sb", "Sb", "Te", "Te", "Te", "Sb", "Sb", "Te", "Te", "Te", "Sb", "Sb", "Te", "Te", "Te", "Sb", "Sb", "Te", "Te", "Te", "Sb", "Sb", "Te", "Te", "Te", "Sb", "Sb", "Te", "Te", "Te", "Sb", "Sb", "Te", "Te", "Te", "Sb", "Sb", "Te", "Te", "Te", "Sb", "Sb", "Te", "Te", "Te", "Sb", "Sb", "Te", "Te", "Te", "Sb", "Sb", "Te", "Te", "Te", "Sb", "Sb", "Te", "Te", "Te", "Sb", "Sb", "Te", "Te", "Te", "Sb", "Sb", "Te", "Te", "Te", "Sb", "Sb", "Te", "Te", "Te", "Sb", "Sb", "Te", "Te", "Te", "Sb", "Sb", "Te", "Te", "Te", "Sb", "Sb", "Te", "Te", "Te", "Sb", "Sb", "Te", "Te", "Te", "Sb", "Sb", "Te", "Te", "Te", "Sb", "Sb", "Te", "Te", "Te", "Sb", "Sb", "Te", "Te", "Te", "Sb", "Sb", "Te", "Te", "Te", "Sb", "Sb", "Te", "Te", "Te", "Sb", "Sb", "Te", "Te", "Te", "Sb", "Sb", "Te", "Te", "Te", "Sb", "Sb", "Te", "Te", "Te", "Sb", "Sb", "Te", "Te", "Te"], "cell": [[-10.7144, -8.6604, -10.3616], [-6.4286, 13.6091, -10.3616], [8.5715, -12.3719, -10.3616]], "positions": [[-2.23, -13.56, -8.49], [-2.15, -13.61, -1.95], [-2.14, -13.61, -20.73], [-2.15, -13.61, -14.01], [-2.13, -13.58, 3.68], [-4.3, -9.89, -8.36], [-4.27, -9.89, -2.02], [-4.27, -9.89, -20.75], [-4.03, -9.75, -14.08], [-4.24, -9.88, 3.65], [-6.44, -6.29, -8.48], [-6.41, -6.18, -1.96], [-6.42, -6.2, -20.74], [-6.44, -6.2, -14.0], [-6.43, -6.21, 3.68], [-6.39, -8.63, 1.91], [-6.45, -8.62, 8.49], [-6.44, -8.71, -10.34], [-6.43, -8.65, -3.69], [-6.44, -8.65, 14.03], [-8.55, -2.47, -8.33], [-8.55, -2.5, -1.97], [-8.55, -2.49, -20.71], [-8.58, -2.47, -14.04], [-8.57, -2.49, 3.68], [-8.56, -4.92, 2.01], [-8.57, -4.94, 8.38], [-8.58, -4.93, -10.35], [-8.57, -4.96, -3.68], [-8.58, -4.95, 14.05], [-10.67, 1.26, -8.42], [-10.69, 1.18, -1.9], [-10.76, 1.26, -20.71], [-10.71, 1.23, -14.04], [-10.73, 1.23, 3.67], [-2.14, -6.18, -8.39], [-2.12, -6.17, -2.02], [-2.13, -6.19, -20.72], [-2.17, -6.19, -13.99], [-2.13, -6.18, 3.69], [-2.13, -8.63, 2.03], [-2.15, -8.68, 8.4], [-2.15, -8.66, -10.33], [-2.15, -8.64, -3.72], [-2.14, -8.67, 14.03], [-4.33, -2.47, -8.32], [-4.28, -2.48, -1.94], [-4.28, -2.48, -20.72], [-4.29, -2.48, -14.04], [-4.27, -2.49, 3.71], [-4.27, -4.98, 2.03], [-4.29, -4.94, 8.38], [-4.29, -4.93, -10.36], [-4.29, -4.93, -3.68], [-4.28, -4.94, 14.04], [-6.43, 1.25, -8.4], [-6.42, 1.2, -1.98], [-6.41, 1.22, -20.72], [-6.44, 1.23, -14.04], [-6.44, 1.23, 3.69], [-6.43, -1.26, 2.03], [-6.45, -1.22, 8.37], [-6.43, -1.24, -10.35], [-6.44, -1.25, -3.67], [-6.43, -1.23, 14.04], [-8.59, 2.46, 1.99], [-8.56, 2.49, 8.36], [-8.56, 2.49, -10.37], [-8.58, 2.45, -3.64], [-8.56, 2.47, 14.06], [2.14, -8.65, 1.99], [2.15, -8.68, 8.37], [2.15, -8.68, -10.36], [2.13, -8.63, -3.67], [2.15, -8.72, 14.0], [-0.05, -2.45, -8.45], [-0.01, -2.52, -1.87], [-0.02, -2.49, -20.71], [-0.01, -2.47, -14.05], [0.01, -2.5, 3.68], [0.09, -4.9, 1.9], [0.0, -4.96, 8.35], [0.01, -4.95, -10.36], [0.02, -4.93, -3.66], [-0.01, -4.96, 13.97], [-2.16, 1.25, -8.41], [-2.14, 1.2, -1.99], [-2.13, 1.22, -20.73], [-2.16, 1.25, -14.05], [-2.14, 1.23, 3.7], [-2.14, -1.24, 2.0], [-2.16, -1.24, 8.38], [-2.16, -1.23, -10.37], [-2.14, -1.26, -3.65], [-2.19, -1.21, 13.98], [-4.29, 2.45, 1.98], [-4.3, 2.49, 8.37], [-4.32, 2.5, -10.4], [-4.28, 2.45, -3.69], [-4.29, 2.48, 14.05], [-6.43, 6.13, 1.93], [-6.47, 6.19, 8.48], [-6.43, 6.18, -10.38], [-6.43, 6.17, -3.68], [-6.42, 6.19, 14.03], [6.43, -8.64, 2.0], [6.43, -8.66, 8.37], [6.43, -8.67, -10.34], [6.44, -8.65, -3.65], [6.42, -8.66, 14.06], [4.29, -4.94, 1.99], [4.3, -4.97, 8.38], [4.28, -4.97, -10.38], [4.3, -5.23, -3.69], [4.29, -4.94, 13.98], [2.15, -1.24, 2.0], [2.15, -1.23, 8.37], [2.13, -1.23, -10.39], [1.91, -1.11, -3.67], [2.14, -1.23, 13.97], [0.01, 2.47, 2.01], [0.01, 2.45, 8.36], [-0.01, 2.49, -10.37], [0.02, 2.48, -3.65], [0.0, 2.47, 14.04], [-0.04, 0.03, 12.29], [0.02, 0.04, 18.85], [0.01, 0.0, 0.04], [0.0, -0.01, 6.67], [0.02, -0.01, 24.41], [-2.14, 6.13, 1.93], [-2.09, 6.19, 8.49], [-2.14, 6.19, -10.35], [-2.15, 6.18, -3.69], [-2.13, 6.2, 14.04], [-4.29, 9.9, 1.85], [-4.27, 9.88, 5.8], [-4.24, 9.92, -10.35], [-4.29, 9.89, -3.69], [-4.28, 9.88, 14.07]]}}, "notes_on_the_results": {"doubts": ["At 10.9 eV an atom ends 0.86 bonds from its own site, close to where that site would count as empty or not, so the threshold for a vacancy may rest on our choice of that limit."]}, "run_times": ["r²SCAN+rVV10 relaxation of the crystal's own cell in VASP (5 atoms): 5,179 s on 16 vCPUs (AMD EPYC).", "r²SCAN relaxation in VASP (140 atoms): 598 s on 32 vCPUs (AMD EPYC).", "a leg of a r²SCAN trajectory in VASP, 8 runs (140 atoms): 630 to 3,650 s each on 32 vCPUs (AMD EPYC, Intel Xeon).", "r²SCAN relaxation after a trajectory, in VASP, 2 runs (140 atoms): 580 to 869 s each on 32 vCPUs (AMD EPYC, Intel Xeon).", "single points in VASP (r²SCAN, PBEsol, RPBE), 3 runs (140 atoms): 188 to 343 s each on 32 vCPUs (AMD EPYC).", "single point in VASP (r²SCAN), 7 runs (140 atoms): 340 to 3,107 s each on 32 vCPUs (AMD EPYC, Intel Xeon).", "single points in VASP (r²SCAN, HSE06), 3 runs (140 atoms): 3,621 to 4,995 s each on 32 vCPUs (AMD EPYC, Intel Xeon).", "r²SCAN single point in VASP, with Bader's charges by critic2 (140 atoms): 302 s on 32 vCPUs (Intel Xeon)."]}